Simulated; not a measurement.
{"formula": "Na2PbV2O7", "space_group": "R32", "property": "Bader charges", "method": {"name": "r²SCAN, with Bader's analysis of the density", "program": "our DFT code", "known_error": "In our tests on over 100 crystals, our DFT code's and VASP's mean charges of an element differed by 0.01 e in the median, and by about 0.3 e at most, in perchlorates, where our DFT code's match a calculation with all the electrons."}, "notes": ["A Bader charge is not an oxidation state: in a salt it's usually smaller, and in an alloy it also counts how the atoms share the space.", "Our own script averages the atoms' charges, and gives any maximum of the density on a bond between two like atoms of a non-metal or metalloid to those atoms.", "The values leave out spin–orbit coupling.", "The remaining notes are on the crystal's structure and ground state.", "In a chromate or an alkali metal's vanadate, the gap in r²SCAN can be too wide, as four were by 15 to 23% in our tests.", "With spin–orbit coupling a gap in r²SCAN is usually too narrow, so it needn't be nearer the real one than the gap without."], "structure": {"cell": {"a": 5.83, "c": 22.976}, "sites": [["Na", "6c", 0, 0, 0.2656], ["Pb", "3a", 0, 0, 0], ["V", "6c", 0, 0, 0.4225], ["O", "3b", 0, 0, 0.5], ["O", "18f", 0.0255, 0.2846, 0.6023]], "relaxed_in": "r²SCAN", "starting_structure": "a calculated one from the Alexandria database"}, "values": {"mean_charges_e": {"Na": 0.9, "Pb": 1.52, "V": 2.25, "O": -1.12}, "mean_basin_volumes_Å3": {"Na": 9.8, "Pb": 23.0, "V": 7.9, "O": 19.3}}, "ground_state": {"method": "r²SCAN", "program": "our DFT code", "energy_above_hull_meV_per_atom": 76, "magnetic_order": "none"}, "notes_on_the_results": {"notes": ["The basins leave out 14% of the cell, where the density is under 0.001 electrons per bohr³."]}, "run_times": {"this_property": ["Our DFT code, r²SCAN single point with Bader charges (12 atoms, 196 k-points): 33 s on 4 vCPUs (Intel Xeon)."]}}